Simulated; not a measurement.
{"formula": "CsK2Yb(PO4)2", "space_group": "P-3m1", "property": "band gap and magnetic moments under pressure", "method": {"name": "r²SCAN, from cells of slightly less and more volume with the shape and atoms relaxed, at 0 K", "program": "dft", "known_error": "In our tests of r²SCAN on nine mostly stiff crystals without moments, the gap's dE/d ln V was on average 1.0 eV from the measured one and its dE/dP 7 meV per GPa, though a soft crystal's error per GPa can be many times that, and those tests say nothing of a magnet's slopes."}, "notes": ["The slopes leave out spin–orbit coupling, which can change them.", "The remaining notes are on the crystal's structure and ground state.", "r²SCAN binds trivalent Yb too weakly, by about 0.6 eV for each Yb atom beyond its usual error, and divalent YbCl₂ by 0.4, in our tests against measurement. It also puts Yb's filled 4f levels too high, which narrows the gap of a compound of divalent Yb or closes it.", "Beside the open 4f shell of trivalent Ce, Eu or Yb, the gap in r²SCAN usually opens at the 4f levels, and was 4 to 8 times too narrow in our tests on five oxides.", "With spin–orbit coupling a gap in r²SCAN is usually too narrow, so it needn't be nearer the real one than the gap without.", "r²SCAN can choose the wrong magnetic order, or give one to a crystal that really has none."], "caution": "Some of these results are doubtful; see the notes after them.", "values": {"gap_slope_with_pressure_meV_per_GPa": 17.3, "gap_slope_with_log_volume_eV": -0.99, "least_direct_gap_slope_with_log_volume_eV": -1.02, "log_moment_slope_with_log_volume": 0.02, "hydrostatic_bulk_modulus_GPa": 57.0}, "structure": {"cell": {"a": 5.64, "c": 7.903}, "sites": [["Cs", "1a", 0, 0, 0], ["K", "2d", "1/3", "2/3", 0.2579], ["Yb", "1b", 0, 0, 0.5], ["P", "2d", "1/3", "2/3", 0.7296], ["O", "2d", "1/3", "2/3", 0.9209], ["O", "6i", 0.1845, 0.8155, 0.6607]], "relaxed_in": "r²SCAN", "starting_structure": "a measured one from the Crystallography Open Database"}, "ground_state": {"method": "r²SCAN", "program": "dft", "energy_above_hull_meV_per_atom": 0, "band_gap_eV": 0.91, "band_gap_with_spin_orbit_eV": 0.75, "magnetic_order": "ferromagnetic", "kind_of_order_is_decided_in_this_method": false}, "notes_on_the_results": {"notes": ["With 2% less and more volume (steps of 0.02 in ln V), and the shape and atoms relaxed, in the same magnetic order, the pressure changes by +1.19 and −1.09 GPa, which is a bulk modulus of 57.0 GPa. Each 1% of volume changes a by 0.13% and c by 0.74%.", "The r²SCAN gap changes by +19 meV when squeezed and by −20 meV when stretched, so dE/d ln V is −0.99 eV and dE/dP is 17.3 meV per GPa.", "The least direct gap changes by +20 meV when squeezed and by −21 meV when stretched, so its dE/d ln V is −1.02 eV and its dE/dP is 17.9 meV per GPa.", "The integral of the spin density's size, which is 0.07 μB per atom, changes by −0.04% when squeezed and by +0.04% when stretched, so d ln m/d ln V is 0.02. The net moment doesn't change.", "A slope of under 1 eV in the volume is within the method's error, so even its sign is unsure.", "The remaining notes are on the crystal's structure and ground state.", "The magnetic order is undecided, since the lowest states are too close to rank with confidence.", "The gap depends on the order: in r²SCAN and on the same k-points, another state, with opposed spins and no net moment, has a gap that is 0.07 eV wider."]}, "run_times": {"this_property": ["r²SCAN relaxation in a fixed cell, 5 runs (14 atoms, 240 k-points, spin-polarised): from 33 s (3 steps) to 82 s (6 steps) on 16 vCPUs (AMD EPYC), summing to 4.9 min.", "r²SCAN single point with band energies, 3 runs (14 atoms, 240 k-points, bands at 38 k-points, spin-polarised): 19 to 21 s each on 16 vCPUs (AMD EPYC), summing to 61 s.", "Together these used 94 vCPU-minutes."]}}